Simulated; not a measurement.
{"formula": "Sr8Sb5S", "space_group": "I-4", "property": "relaxed structure and formation energy", "method": {"name": "r²SCAN+rVV10", "program": "dft"}, "notes": ["A learned potential took the relaxation's first steps, and DFT finished it. No distortion of lower symmetry was looked for, except any that an order of spins or orbitals brings, so the crystal may be unstable against one.", "The values with spin–orbit coupling rest on a further run, with no atom moved. All the others leave it out.", "The hull is built from a list of measured and predicted phases of these elements, in the same method. Most of those were relaxed by a learned potential and then loosely by DFT, which in a few left the potential's cell as it was.", "The states at the Fermi level are averaged over about 0.1 eV.", "A label such as Sr1 counts that element's sites, in the structure's order.", "The formation energy is relative to fcc Sr (ferromagnetic in r²SCAN+rVV10, unlike the real metal; the moments lower that metal by about 8 meV per Sr atom), rhombohedral Sb and orthorhombic S₈.", "Our list of phases has no other structure of this formula, so none was compared."], "structure": {"cell": {"a": 9.783, "c": 9.93}, "sites": [["Sr", "8g", 0.0659, 0.1913, 0.2981], ["Sr", "8g", 0.0763, 0.323, 0.9426], ["Sb", "2a", 0, 0, 0], ["Sb", "8g", 0.1266, 0.2514, 0.6212], ["S", "2c", 0, 0.5, 0.25]], "relaxed_in": "r²SCAN+rVV10", "before_relaxation": {"source": "a calculated one from the Alexandria database", "space_group": "I-4", "cell": {"a": 9.871, "c": 10.06}, "sites": [["Sr", "8g", 0.0638, 0.1941, 0.2981], ["Sr", "8g", 0.0765, 0.3214, 0.9393], ["Sb", "2a", 0, 0, 0], ["Sb", "8g", 0.1273, 0.2516, 0.6199], ["S", "2c", 0, 0.5, 0.25]]}}, "values": {"formation_energy_eV_per_atom": -1.394, "energy_above_hull_meV_per_atom": 41, "cohesive_energy_eV_per_atom": 3.72, "band_gap_eV": 0.0, "states_at_fermi_level_per_eV_per_atom": 0.52, "unenhanced_sommerfeld_coefficient_mJ_per_K2_per_mol_of_atoms": 1.23, "density_g_per_cm3": 4.69, "volume_Å3_per_atom": 33.94, "magnetic_order": "none", "formation_energy_with_spin_orbit_eV_per_atom": -1.398, "band_gap_with_spin_orbit_eV": 0.0, "states_at_fermi_level_with_spin_orbit_per_eV_per_atom": 0.43, "dimensions_of_bonding": 3, "is_polar": false, "nearest_neighbours_Å": {"Sr–S": 3.12, "Sr–Sb": 3.27}, "neighbours": {"Sr1": "1 S at 3.12 Å, 5 Sb at 3.27 to 3.69 Å and 2 Sr at 3.76 and 3.79 Å", "Sr2": "5 Sb at 3.28 to 3.48 Å, 1 S at 3.59 Å and 3 Sr (1 at 3.76, 1 at 3.77 and 1 at 3.79 Å)", "Sb1": "8 Sr (4 at 3.30 and 4 at 3.56 Å)", "Sb2": "8 Sr at 3.27 to 3.69 Å", "S": "8 Sr (4 at 3.12 and 4 at 3.59 Å)"}, "lowest_mixture_of_other_formulas": [{"formula": "Sr4Sb3", "space_group": "Pbam", "share_of_atoms": 0.5, "formation_energy_eV_per_atom": -1.261, "structure_is_from": "OQMD"}, {"formula": "Sr3Sb2", "space_group": "Pnma", "share_of_atoms": 0.357, "formation_energy_eV_per_atom": -1.257, "structure_is_by_analogy": true}, {"formula": "SrS", "space_group": "Fm-3m", "share_of_atoms": 0.143, "formation_energy_eV_per_atom": -2.489, "structure_is_from": "the Materials Project"}], "energy_above_that_mixture_meV_per_atom": 41}, "notes_on_the_results": {"notes": ["The relaxed crystal is itself among the listed phases, one from Alexandria.", "No moments survive from a start with parallel spins.", "Its Fermi level lies about 0.4 eV below a gap of about 1.5 eV, with 1 hole between them for every 14 atoms."], "on_the_method": {"known_error": "On compounds with a large volume per atom in our tests, it missed measured formation enthalpies by 0.06 eV per atom and volumes by 1.7% on average. Its competing phases and elements may have used any of our builds. Put on one zero, their energies agreed within 0.13 meV per atom in nine of ten, but about one magnetic run in fifty ended in another state."}}, "run_times": {"relaxation_and_ground_state": ["The learned potential PET-MAD, first guess at the structure, which DFT may not use (14 atoms): 24 s on 4 vCPUs (AMD EPYC).", "r²SCAN+rVV10 single point, 2 runs (14 atoms): 15 s (3×3×3 k-mesh, spin-polarised) and 17 s (4×4×4 k-mesh, light settings) on 4 vCPUs (AMD EPYC).", "r²SCAN+rVV10 single point, 2 runs (14 atoms): 11 s (4×4×4 k-mesh, spin-polarised, light settings) and 12 s (192 k-points) on 16 vCPUs (AMD EPYC).", "r²SCAN+rVV10 relaxation (14 atoms, 96 k-points, 5 steps): 13 s on 16 vCPUs (AMD EPYC).", "r²SCAN+rVV10 single point with band energies (14 atoms, 96 k-points, bands at 89 k-points): 28 s on 16 vCPUs (AMD EPYC).", "r²SCAN+rVV10 single point with density of states (14 atoms, 45 k-points, 360-point k-mesh for the density of states): 17 s on 16 vCPUs (AMD EPYC).", "r²SCAN+rVV10+SOC single point with density of states (14 atoms, 45 k-points, 360-point k-mesh for the density of states): 54 s on 16 vCPUs (AMD EPYC).", "Together these used 40 vCPU-minutes."]}}